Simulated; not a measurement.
{"formula": "Ti2CuZn6", "space_group": "Cmmm", "property": "plasma frequency and Fermi velocity", "method": {"name": "r²SCAN", "program": "The DFT code and BoltzTraP2 26.3.1", "known_error": "In our tests on 28 metals, its plasma frequencies missed the measured ones by 13% in the median and were mostly too high, most of all in the magnets Fe and FeSn, at 1.7 and 2.6 times the measured."}, "notes": ["BoltzTraP2 interpolated the bands from 2432 irreducible k-points. The sums over the Fermi surface are at 300 K, without spin–orbit coupling. The plasma frequency is Drude's, unscreened. All electrons are taken to have one mean free path λ, which isn't calculated. Correlations that make electrons heavier are left out.", "These are the figures of the magnetic order that is given, and can change much with that order."], "caution": "The crystal's structure or ground state is in some doubt; see the notes after the results.", "structure": {"cell": {"a": 6.321, "b": 10.399, "c": 3.997}, "sites": [["Ti", "4i", 0, 0.2849, 0], ["Cu", "2c", 0.5, 0, 0.5], ["Zn", "4g", 0.2294, 0, 0], ["Zn", "8q", 0.1952, 0.1401, 0.5]], "relaxed_in": "r²SCAN", "starting_structure": "a calculated one from the Alexandria database"}, "values": {"plasma_frequency_eV": 2.99, "rms_fermi_velocity_1e5_m_per_s": 3.16, "resistivity_times_mean_free_path_1e-16_ohm_m2": 19.9, "lowest_plasma_frequency_eV": 2.9, "highest_plasma_frequency_eV": 3.08, "resistivity_times_mean_free_path_along_best_axis_1e-16_ohm_m2": 18.8, "resistivity_times_mean_free_path_along_worst_axis_1e-16_ohm_m2": 21.5}, "ground_state": {"method": "r²SCAN", "program": "dft", "energy_above_hull_meV_per_atom": 99, "magnetic_order": "antiferromagnetic", "kind_of_order_is_decided_in_this_method": false}, "notes_on_the_results": {"notes": ["The plasma frequency is 3.08 eV along b, 2.99 along c and 2.90 along a, with a root mean square of 2.99. On their own k-mesh, these sums have 0.50 states per eV and atom at the Fermi level.", "The resistivity times λ is 18.8 × 10⁻¹⁶ Ω m² along a, 19.4 along c and 21.5 along b, with a harmonic mean of 19.9.", "The remaining notes are on the crystal's structure and ground state.", "The magnetic order is undecided, since the lowest states are too close to rank with confidence. Only some starts reach its moments, and DFT often gives such a metal moments that the real one lacks, so this one's may not be real."]}, "run_times": {"this_property": ["r²SCAN single point with band energies, 13 runs (18 atoms, 384 k-points, spin-polarised): from 66 s (bands at 599 k-points) to 3.0 min (bands at 608 k-points) on 16 vCPUs, summing to 24 min.", "BoltzTraP2, band interpolation and Boltzmann transport, 5 runs (18 atoms, 18 bands): from 9 s (71 irreducible k-points) to 67 s (2,432 irreducible k-points) on 4 vCPUs (AMD EPYC), summing to 1.9 min.", "Together these used 6.4 vCPU-hours."]}}